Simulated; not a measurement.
{"series": "elimination from an adsorbed fragment, as the site changes (reaction: Ge₂H₅* + H* → GeH₂* + GeH₄(g); crystal: Si; face: (001)-2×1; cover of the other sites: H; site's atoms: Ge and Ge)", "what_changes": "the site", "about": "These values are gathered from the members' own records, and the series may have further members that aren't given here. A pair of members is compared in the methods that have both. The methods disagree on it if two put it in opposite orders, each by more than any stated margin, and it's otherwise too close to tell if one is within that margin. Signs are counted likewise. A percentage is null where the mean size is within the margin. Agreement between methods doesn't show that they're right.", "quantities": [{"quantity": "the reaction energy, in eV", "methods_and_checks": [{"for": ["at neighbouring atoms of two dimers in one row (Ge–Ge₂H₅ and Ge–H)"], "about": "Plane-wave PAW DFT on slabs in VASP 6.6.1, with no zero-point terms. A learned potential proposed the structures, r²SCAN+rVV10 converged them, and any other method is a single point on those. This sort of step hasn't been checked against measurements. Where 17 of our saddles' energies from the gas were set against experiments, mostly for small molecules on silicon and metals, r²SCAN+rVV10 was off by 0.38 eV on average (70% of their mean size), and too low in 16. On the same structures the error was 0.30 eV (55%) in rev-vdW-DF2, 0.28 eV (51%) in RPBE. These checks, and any counts of repeated searches, are from calculations in our DFT code, another code. On our DFT code's structures for 81 cases, VASP's barriers and energies differed from that code's by a mean 0.016 eV in r²SCAN+rVV10 (1.4% of their mean size), by 0.009 eV or less in HSE06-D3(BJ) and RPBE (under 1%), and by 0.031 eV in rev-vdW-DF2 (3%). In the 38 quickest of 64 cases that were repeated whole, r²SCAN+rVV10's values differed by a median 0.013 eV (1%). But three of those searches ended with another path or site, and had values up to fourfold, or 1.5 eV, apart. RPBE has no dispersion term, so can put a state that dispersion binds, as it does a large adsorbed molecule, far too high. The methods' agreement is therefore also counted without it."}, {"for": ["at the two atoms of one dimer (Ge–Ge₂H₅ and Ge–H)"], "about": "Plane-wave PAW DFT on slabs in VASP 6.6.1, with no zero-point terms. A learned potential proposed the structures, r²SCAN+rVV10 converged them, and any other method is a single point on those. This sort of step hasn't been checked against measurements. Where 17 of our saddles' energies from the gas were set against experiments, mostly for small molecules on silicon and metals, r²SCAN+rVV10 was off by 0.38 eV on average (70% of their mean size), and too low in 16. On the same structures the error was 0.30 eV (55%) in rev-vdW-DF2, 0.28 eV (51%) in RPBE. These checks, and any counts of repeated searches, are from calculations in our DFT code, another code. On our DFT code's structures for 81 cases, VASP's barriers and energies differed from that code's by a mean 0.016 eV in r²SCAN+rVV10 (1.4% of their mean size), by 0.009 eV or less in HSE06-D3(BJ) and RPBE (under 1%), and by 0.031 eV in rev-vdW-DF2 (3%). In the 38 quickest of 64 cases that were repeated whole, r²SCAN+rVV10's values differed by a median 0.013 eV (1%). But three of those searches ended with another path or site, and had values up to fourfold, or 1.5 eV, apart. RPBE has no dispersion term, so can put a state that dispersion binds, as it does a large adsorbed molecule, far too high. The methods' agreement is therefore also counted without it. A value “on a cluster” is a hybrid's on the slab, corrected to the named method on a cluster that is cut from it, and so isn't independent of that hybrid's."}], "members": [{"member": "at neighbouring atoms of two dimers in one row (Ge–Ge₂H₅ and Ge–H)", "r²SCAN+rVV10": 1.2, "HSE06-D3(BJ)": 1.29, "rev-vdW-DF2": 1.05, "RPBE": 0.78}, {"member": "at the two atoms of one dimer (Ge–Ge₂H₅ and Ge–H)", "note": "Its own record lists a doubt.", "r²SCAN+rVV10": 1.4, "HSE06-D3(BJ)": 1.53, "rev-vdW-DF2": 1.31, "RPBE": 1.04}], "agreement": {"margin": 0.03, "all methods but RPBE": {"on_each_member's_sign": {"agree": 2, "disagree": 0}, "on_each_pair's_order": {"agree": 1, "disagree": 0}}, "all methods": {"on_each_member's_sign": {"agree": 2, "disagree": 0}, "on_each_pair's_order": {"agree": 1, "disagree": 0}}, "HSE06-D3(BJ) against r²SCAN+rVV10": {"on_each_member's_sign": {"agree": 2, "disagree": 0}, "on_each_pair's_order": {"agree": 1, "disagree": 0}, "mean_difference": 0.11, "mean_absolute_difference_as_percent_of_the_mean_size": 8.5, "mean_absolute_difference_in_changes_between_members_as_percent_of_their_mean_size": 20.0}, "rev-vdW-DF2 against r²SCAN+rVV10": {"on_each_member's_sign": {"agree": 2, "disagree": 0}, "on_each_pair's_order": {"agree": 1, "disagree": 0}, "mean_difference": -0.12, "mean_absolute_difference_as_percent_of_the_mean_size": 9.2, "mean_absolute_difference_in_changes_between_members_as_percent_of_their_mean_size": 30.0}, "RPBE against r²SCAN+rVV10": {"on_each_member's_sign": {"agree": 2, "disagree": 0}, "on_each_pair's_order": {"agree": 1, "disagree": 0}, "mean_difference": -0.39, "mean_absolute_difference_as_percent_of_the_mean_size": 30.0, "mean_absolute_difference_in_changes_between_members_as_percent_of_their_mean_size": 30.0}}}]}